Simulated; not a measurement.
{"formula": "Sr6Bi2ON", "space_group": "Fm-3m", "property": "relaxed structure and formation energy", "method": {"name": "r²SCAN+rVV10", "program": "our DFT code"}, "notes": ["A learned potential took the relaxation's first steps, and DFT finished it. No distortion of lower symmetry was looked for, except any that an order of spins or orbitals brings, so the crystal may be unstable against one.", "The values with spin–orbit coupling rest on a further run, with no atom moved. All the others leave it out. In our tests on six compounds, our DFT code and VASP differed by 0.01 eV per atom on average in the coupling's effect on the formation energy.", "The hull is built from a list of measured and predicted phases of these elements, in the same method. Most of those were relaxed by a learned potential and then loosely by DFT, which in a few left the potential's cell as it was.", "Without spin–orbit coupling, which lowers free atoms of Tl, Pb, Bi and Po, the cohesive energy is too high.", "The states at the Fermi level are averaged over about 0.1 eV.", "Our list of phases has no other structure of this formula, so none was compared."], "structure": {"cell": {"a": 10.333}, "sites": [["Sr", "24e", 0.2519, 0, 0], ["Bi", "8c", 0.25, 0.25, 0.25], ["O", "4a", 0, 0, 0], ["N", "4b", 0.5, 0.5, 0.5]], "relaxed_in": "r²SCAN+rVV10", "before_relaxation": {"source": "a calculated one from the Alexandria database", "space_group": "I4/mmm", "cell": {"a": 7.435, "c": 10.401}, "sites": [["Sr", "4e", 0, 0, 0.2515], ["Sr", "8h", 0.2526, 0.2526, 0], ["Bi", "4d", 0, 0.5, 0.25], ["O", "2a", 0, 0, 0], ["N", "2b", 0, 0, 0.5]]}}, "values": {"formation_energy_eV_per_atom": -1.434, "energy_above_hull_meV_per_atom": 34, "cohesive_energy_eV_per_atom": 3.87, "band_gap_eV": 0.0, "states_at_fermi_level_per_eV_per_atom": 0.23, "unenhanced_sommerfeld_coefficient_mJ_per_K2_per_mol_of_atoms": 0.54, "density_g_per_cm3": 5.86, "volume_Å3_per_atom": 27.58, "magnetic_order": "none", "formation_energy_with_spin_orbit_eV_per_atom": -1.416, "band_gap_with_spin_orbit_eV": 0.0, "states_at_fermi_level_with_spin_orbit_per_eV_per_atom": 0.23, "dimensions_of_bonding": 3, "is_polar": false, "nearest_neighbours_Å": {"Sr–N": 2.56, "Sr–O": 2.6, "Sr–Bi": 3.65}, "neighbours": {"Sr": "1 N at 2.56 Å, 1 O at 2.60 Å (N–Sr–O 180°), 8 Sr (4 at 3.63 and 4 at 3.68 Å) and 4 Bi at 3.65 Å", "Bi": "12 Sr at 3.65 Å [cuboctahedron]", "O": "6 Sr at 2.60 Å [OSr₆ octahedron]", "N": "6 Sr at 2.56 Å [NSr₆ octahedron]"}, "lowest_mixture_of_other_formulas": [{"formula": "Sr3BiN", "space_group": "Pm-3m", "share_of_atoms": 0.5, "formation_energy_eV_per_atom": -1.11, "structure_is_from": "the Materials Project"}, {"formula": "Sr4Bi2O", "space_group": "I4mm", "share_of_atoms": 0.35, "formation_energy_eV_per_atom": -1.739, "structure_is_from": "the Materials Project"}, {"formula": "SrO", "space_group": "Fm-3m", "share_of_atoms": 0.1, "formation_energy_eV_per_atom": -3.043, "structure_is_from": "the Materials Project"}, {"formula": "Sr", "share_of_atoms": 0.05}], "energy_above_that_mixture_meV_per_atom": 34}, "notes_on_the_results": {"notes": ["The crystal's relaxation began in space group I4/mmm with 10 atoms in the primitive cell, and ended within 0.03 Å of the higher symmetry of space group Fm-3m.", "The formation energy is relative to fcc Sr (ferromagnetic in r²SCAN+rVV10, unlike the real metal; the moments lower that metal by about 8 meV per Sr atom), rhombohedral Bi, O₂ molecules and N₂ molecules.", "No moments survive from a start with parallel spins."], "on_the_method": {"known_error": "On compounds with a large volume per atom in our tests, it missed measured formation enthalpies by 0.06 eV per atom and volumes by 1.7% on average. Its competing phases and elements may have used any of our builds. Put on one zero, their energies agreed within 0.13 meV per atom in nine of ten, but about one magnetic run in fifty ended in another state."}}, "run_times": {"relaxation_and_ground_state": ["The learned potential PET-MAD, first guess at the structure, which DFT may not use (10 atoms): 12 s on 4 vCPUs (AMD EPYC).", "Our DFT code, r²SCAN+rVV10 single point, 3 runs (10 atoms): from 7 s (5×5×5 k-mesh, light settings) to 15 s (45 k-points, spin-polarised) on 4 vCPUs (AMD EPYC), summing to 33 s.", "Our DFT code, r²SCAN+rVV10 relaxation, 2 runs (10 atoms): 7 s (5×5×5 k-mesh, 5 steps) and 12 s (7×7×7 k-mesh, 4 steps) on 16 vCPUs (AMD EPYC).", "Our DFT code, r²SCAN+rVV10 single point with band energies (10 atoms, 192 k-points, bands at 94 k-points): 12 s on 16 vCPUs (AMD EPYC).", "Our DFT code, r²SCAN+rVV10 single point with density of states (10 atoms, 75 k-points, 600-point k-mesh for the density of states): 8 s on 16 vCPUs (AMD EPYC).", "Our DFT code, r²SCAN+rVV10+SOC single point with density of states (10 atoms, 75 k-points, 600-point k-mesh for the density of states): 23 s on 16 vCPUs (AMD EPYC).", "Together these used 20 vCPU-minutes."]}}